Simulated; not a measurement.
{"formula": "SiSe2", "space_group": "Ibam", "property": "an insulator's quasiparticle gap, as photoemission measures it", "method": {"name": "G₀W₀, starting from the crystal as relaxed in r²SCAN+rVV10", "program": "dft", "settings": {"start": "r²SCAN"}, "as_run": ["G₀W₀ from r²SCAN, by the DFT code, on the structure that r²SCAN+rVV10 relaxed in the DFT code, with the screening's full dependence on frequency and without spin–orbit coupling or phonons."], "by_quantity": ["band gap, least direct gap: G₀W₀ from r²SCAN"], "in_general": "One step of many-body perturbation theory corrects a starting functional's band edges for screened exchange and correlation. Excitons, phonons and spin–orbit coupling, which usually lower absorption edges, are left out. Started from r²SCAN it averaged 0.1 eV above 24 simple solids' measured gaps, and started from HSE06 0.3, scattering by 0.2. From r²SCAN, shallow filled d levels left gaps too narrow, by 1.4 eV in CuCl and 0.5 in ZnO, probably partly because our basis is incomplete. The DFT code calculates the quasiparticle levels. Our own scripts extrapolate them in plane waves and k-points, interpolate the corrections onto the crystal's denser bands, and for heavy atoms may estimate spin–orbit coupling from its effect in r²SCAN.", "caveats": ["Those differ slightly, which adds to the error of any difference between the runs, and can by itself fail a check."]}, "notes": ["G₀W₀ from r²SCAN, by the DFT code, on the structure that r²SCAN+rVV10 relaxed in the DFT code, with the screening's full dependence on frequency and without spin–orbit coupling or phonons."], "caution": "Some of these results are doubtful; see the notes after them.", "values": {"band_gap_by_G₀W₀_from_r²SCAN_in_eV": 3.49, "least_direct_gap_by_G₀W₀_from_r²SCAN_in_eV": 3.73, "excess_of_the_least_direct_gap_over_the_band_gap_by_G₀W₀_from_r²SCAN_in_eV": 0.23}, "structure": {"cell": {"a": 5.999, "b": 9.57, "c": 5.849}, "sites": [["Si", "4a", 0, 0, 0.25], ["Se", "8j", 0.2146, 0.1244, 0]], "relaxed_in": "r²SCAN+rVV10", "starting_structure": "a measured one from the Crystallography Open Database"}, "notes_on_the_results": {"notes": ["Band gap by G₀W₀: 3.49 eV, indirect, from a point near k = (0.6, 0, 0) to the zone-boundary point k = (0, 1, 0). The least direct gap is 3.73 eV, at the zone-boundary point k = (0, 1, 0). Here k is in the reciprocal axes of the conventional cell.", "In r²SCAN without rVV10, G₀W₀'s two edge states lie 2.04 eV apart. With bare exact exchange in place of r²SCAN's exchange and correlation they would lie 8.5 eV apart, so screening takes back 5.0 eV. The quasiparticles' weights Z are 0.78 at the top and 0.80 at the bottom.", "Convergence: 36 k-points, with the screening and the empty bands cut off at 100 eV, give an unconverged 3.30 eV. Extrapolating the mesh, from 16 and 36 points, changes that by +0.03 eV. Extrapolating the basis, by runs with harder PAW files and cutoffs of up to 260 eV on a coarser mesh, and by a remainder that is fitted to higher cutoffs in small cells, changes it by +0.16 eV. An edge lies between the mesh's points, where the correction is interpolated. The numerical error is about ±0.06 eV, mostly from the basis.", "Spin–orbit coupling changes r²SCAN's gap by under 0.02 eV."], "on_the_method": {"caveats": ["An edge lies between the mesh's points, where the correction is interpolated. The numerical error is about ±0.06 eV, mostly from the basis."], "uncertainty_of_the_calculation": {"band gap": "0.06 eV"}}}, "run_times": {"this_calculation": ["G₀W₀@r²SCAN quasiparticle energies with their ground state, 3 runs (6 atoms, 417 bands, 100 eV screening cutoff): from 9 s (4 k-points) to 22 s (36 k-points) on 4 vCPUs (Intel Xeon), summing to 42 s.", "G₀W₀@r²SCAN quasiparticle energies with their ground state, 3 runs (6 atoms, 4 k-points): from 46 s (446 bands, 105 eV screening cutoff) to 6.0 min (1,634 bands, 260 eV screening cutoff) on 4 vCPUs (Intel Xeon), summing to 8.8 min.", "r²SCAN+rVV10 single point with band energies (6 atoms, 72 k-points, bands at 12 k-points): 4 s on 4 vCPUs (Intel Xeon).", "r²SCAN single point, 2 runs (6 atoms): 4 s (72 k-points) and 8 s (245 k-points) on 4 vCPUs (Intel Xeon 6975P-C).", "r²SCAN single point with band energies, 3 runs (6 atoms, 72 k-points): from 5 s (bands at 1 k-point) to 15 s (bands at 78 k-points) on 4 vCPUs, summing to 26 s.", "r²SCAN+SOC single point with band energies (6 atoms, 72 k-points, with a search for the band edges over many further k-points): 8 s on 16 vCPUs (Intel Xeon).", "Together these used 43 vCPU-minutes."]}}